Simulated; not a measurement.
{"formula": "K3Pm2TbS6", "space_group": "C2/m", "property": "effective masses", "method": {"name": "r²SCAN+rVV10 without spin–orbit coupling or phonons, as the bare bands' conductivity masses, averaged over each edge's carriers at 300 K", "program": "Our DFT code and BoltzTraP2 26.3.1", "known_error": "We have no test with 4f electrons in the core, and in our tests against HSE06 with spin–orbit coupling, r²SCAN's mean masses were 8% off for the electrons of 12 semiconductors and 13% off for the holes of nine, which were mostly too light."}, "notes": ["A carrier's mass is the harmonic mean over directions.", "The distance to the next band is the least at one k-point, among the states within 0.1 eV of the edge.", "Real 4f levels, which are left out, can lie within the gap, and then take the place of a band edge.", "Spin–orbit coupling splits a degenerate valence top, and can make the holes' density-of-states mass lighter.", "Coordinates of k are in the reciprocal axes of the conventional cell.", "The remaining notes are on the crystal's structure and ground state.", "Pm and Tb are calculated as trivalent, with their 4f electrons held in the core, so those moments and levels are left out. Their PAW files are pslibrary's, regenerated with an added f projector that was set by agreement with VASP.", "The gap in r²SCAN+rVV10 is usually too narrow, but the 4f levels that are left out, above all Pr's and Tb's, can really lie inside a wide gap, and make the real one narrower still."], "values": {"electron_mass_mₑ": 0.56, "electron_masses_by_direction_mₑ": {"along b": 0.5, "along a": 0.5, "normal to the ab plane": 0.72}, "electron_density_of_states_mass_mₑ": 1.4, "effective_density_of_conduction_states_at_300_K_per_cm3": 4.1e+19, "conduction_bottom_at": "zone-boundary point k = (0, 1, 0)", "distance_to_the_next_conduction_band_eV": 0.46, "hole_mass_mₑ": 0.92, "hole_masses_by_direction_mₑ": {"along b": 0.68, "along a": 0.68, "normal to the ab plane": 3.5}, "hole_density_of_states_mass_mₑ": 1.7, "effective_density_of_valence_states_at_300_K_per_cm3": 5.5e+19, "valence_top_at": "Γ", "distance_to_the_next_valence_band_eV": 0.0}, "structure": {"cell": {"a": 7.111, "b": 12.316, "c": 7.655, "beta": 108.05}, "sites": [["K", "2a", 0, 0, 0], ["K", "4g", 0, 0.3326, 0], ["Pm", "4h", 0, 0.1666, 0.5], ["Tb", "2d", 0, 0.5, 0.5], ["S", "4i", 0.2419, 0, 0.7081], ["S", "8j", 0.2331, 0.3362, 0.708]], "relaxed_in": "r²SCAN+rVV10", "starting_structure": "a calculated one from the Alexandria database"}, "ground_state": {"method": "r²SCAN+rVV10", "program": "our DFT code", "energy_above_hull_meV_per_atom": 2, "magnetic_order_without_4f_moments": "none"}, "notes_on_the_results": {"notes": ["Two bands meet at the valence top, to within 5 meV."]}, "run_times": {"this_property": ["Our DFT code, r²SCAN+rVV10 single point with band energies, 6 runs (12 atoms, 30 k-points): from 6 s (bands at 146 k-points) to 31 s (bands at 320 k-points) on 16 vCPUs, summing to 1.8 min.", "BoltzTraP2, band interpolation and Boltzmann transport (12 atoms, 6 bands, 722 irreducible k-points): 39 s on 4 vCPUs (AMD EPYC).", "Together these used 31 vCPU-minutes."]}}